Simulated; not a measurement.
{"formula": "LaCoP", "space_group": "I4_1md", "property": "Bader charges", "method": {"name": "r²SCAN, with Bader's analysis of the density", "program": "our DFT code", "known_error": "In our tests on over 100 crystals, our DFT code's and VASP's mean charges of an element differed by 0.01 e in the median, and by about 0.3 e at most, in perchlorates, where our DFT code's match a calculation with all the electrons."}, "notes": ["A Bader charge is not an oxidation state: in a salt it's usually smaller, and in an alloy it also counts how the atoms share the space.", "Our own script averages the atoms' charges, and gives any maximum of the density on a bond between two like atoms of a non-metal or metalloid to those atoms.", "Electrons between the atoms, as in an electride, count as an atom's unless the density has a maximum there.", "The remaining notes are on the crystal's structure and ground state.", "r²SCAN puts the magnetic metals Cr, Fe and Co too low in energy beside many of their compounds, so one that has been made can seem unstable, most of all where that element is among its competing phases.", "r²SCAN can give a metal moments that are too large, or that the real one lacks, and can choose the wrong order."], "values": {"mean_charges_e": {"La": 1.51, "Co": -0.2, "P": -1.32}, "mean_basin_volumes_Å3": {"La": 21.0, "Co": 15.9, "P": 21.9}}, "structure": {"cell": {"a": 4.084, "c": 14.12}, "sites": [["La", "4a", 0, 0, 0], ["Co", "4a", 0, 0, 0.4174], ["P", "4a", 0, 0, 0.5804]], "relaxed_in": "r²SCAN", "starting_structure": "a calculated one from the Alexandria database"}, "ground_state": {"method": "r²SCAN", "program": "our DFT code", "energy_above_hull_meV_per_atom": 195, "magnetic_order": "ferromagnetic"}, "run_times": {"this_property": ["Our DFT code, r²SCAN single point with Bader charges (6 atoms, 800 k-points, spin-polarised): 2.8 min on 4 vCPUs (Intel Xeon)."]}}